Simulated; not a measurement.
{"material": "amorphous SiO₂/largely crystalline HfO₂ with an oxide layer of 50% La and 50% Zr, at 3.6×10¹⁴ cations/cm²", "family": "thinner and thicker dipole layers between amorphous silica and largely crystalline hafnia", "design": {"dopant": "La", "codopant": "Zr", "share": 50, "cations": 4}, "added_cations_1e14_per_cm2": {"La": 1.81, "Zr": 1.81}, "method": "Learned potentials made this structure. NEP89 quenched the two films, and PET-MAD relaxed them, and then, with every mass set to 25 u, melted the middle of the stack at 5000 K, held it at 3200 K for 4.5 ps, cooled it to 1400 K in 9 ps and then to 100 K, and relaxed it. r²SCAN at 500 eV (PAW, Γ point, dipole correction) then relaxed it for up to 12 steps, towards 0.12 eV/Å. Atoms tagged 0 stayed where the potentials put them, and those tagged 2 moved as one body. The undoped stacks' and crystalline oxides' values were calculated beforehand in the DFT code, with the same PAW files. A threshold shift is the vacuum step of a blank, which is the same stack with a layer of HfO₂, less this stack's. The blank's layer has as many cations as this one. What HSE06 adds to the blank is taken from a blank with eight. No cell was tested for whether bonds still join the silica to the hafnia.", "check_against_measurements": "At this dose the method failed its check. With La, Al and Y, mean shifts from the blank were 0.165 V off, where predicting no shift gives 0.166, though the three came out in the measured order. From the stack with no layer, which wasn't the check's zero, they were 0.05 V off. The measured values were interpolated or scaled from other doses, and the other elements and quantities are unchecked at this one. Measured with La alone, in other stacks: −55 mV for each 10¹⁴/cm² (Suarez-Segovia et al., IEEE Electron Device Letters), and −0.35 V from a cap of unknown dose (Sato et al., VLSI Symposium 2008). No measured shift was compared for Zr.", "limits": "There is no silicon channel, gate metal or fixed charge, and the layer was put at the interface by hand. The potentials have no explicit long-range electrostatics. PET-MAD's energies favour large dipoles more than r²SCAN's do, so it probably exaggerates differences between layers. The slab's free faces can set its gap. The melt's height is fixed by an assumed volume for each oxide, which the added thickness mostly repeats.", "note": "This is one small glass. Its step scatters from glass to glass by 0.6 to 1.2 V, depending on the layer, so only the mean of many is a prediction. A state's shares are as the DFT code divides it among the atoms, and another division would give other shares.", "zero_of_the_shifts": "The blank only adds HfO₂ to HfO₂, which should shift nothing, yet its vacuum step lies 0.21 ± 0.05 V from that of the stack with no layer, for an unknown cause. So the zero of these shifts is unsure by about that much, and those from the blank were mostly more negative than the measured ones.", "threshold_shift_of_all_cells_V": {"mean": -0.257, "standard_error": 0.071, "cells": 127, "mean_from_the_stack_with_no_layer": -0.046}, "r2SCAN": {"vacuum_step_hafnia_less_silica_eV": -0.933, "slab_gap_eV": 4.476, "highest_filled_state_shares": {"O": 0.95, "Si": 0.0, "Hf": 0.05, "La": 0.0, "Zr": 0.0}, "lowest_empty_state_shares": {"O": 0.34, "Si": 0.01, "Hf": 0.21, "La": 0.11, "Zr": 0.32}, "threshold_shift_V": -0.905, "largest_force_left_eV_per_angstrom": 0.074, "dopants": {"La": {"effective_coordination_number": 3.88, "oxygen_bond_angstrom": 2.353, "share_of_its_oxygens_on_Si": 0.44, "share_of_its_oxygens_on_Hf": 0.67}, "Zr": {"effective_coordination_number": 5.03, "oxygen_bond_angstrom": 2.063, "share_of_its_oxygens_on_Si": 0.36, "share_of_its_oxygens_on_Hf": 0.64}}, "Si_O_Si_bridges": 42, "oxygens_on_one_Si": 11, "O_O_bonds": 0}, "structure_from_the_learned_potentials": {"cell_angstrom": [10.5, 10.5, 28.0], "elements": "O Si Si O O Si Si O O Si O O O O O O Si Si O O O O O Si O O O O O Si O O Si Si Si O O O O O Si O Si O O Si O Si O O O O O O Si Si Si O Si O Si O O O O O Si Si Si O O O O O O O Hf O O Hf Hf O Hf O Hf O O Hf O O O Hf O O Hf O Hf O O Hf O O O O Hf O O O Hf Hf O O O Hf O Hf O Hf O O O Hf O Hf O Hf O O O Hf O O Hf O O Hf O Hf O O O Hf O O La O O O Zr O O O O Zr La", "tags": "01110110100100100000110011110000010110001101001101000110001101001101100012212112121121211212222111121122221221122221211121122112121112212211212211111111111", "positions_angstrom": [[3.617, 1.126, 7.396], [10.022, 1.607, 11.789], [0.595, 8.065, 15.354], [7.662, 0.894, 10.034], [2.63, 7.328, 5.57], [7.24, 6.778, 11.903], [2.468, 1.37, 11.445], [6.095, 4.151, 5.807], [7.452, 5.331, 12.51], [1.507, 3.139, 6.192], [9.418, 0.23, 6.023], [1.836, 8.243, 9.978], [2.141, 4.634, 5.953], [0.182, 6.115, 6.015], [6.248, 3.001, 10.191], [10.441, 2.784, 5.86], [6.279, 2.517, 5.997], [1.749, 6.162, 6.346], [7.219, 9.412, 6.875], [8.988, 1.961, 7.946], [2.234, 10.28, 11.694], [0.457, 9.655, 15.253], [2.459, 2.173, 5.296], [8.832, 9.543, 6.976], [7.478, 7.889, 13.072], [4.224, 8.896, 10.694], [9.814, 0.697, 13.078], [2.627, 7.659, 12.357], [9.32, 8.074, 6.58], [2.61, 7.685, 8.665], [4.846, 8.746, 6.336], [6.202, 2.205, 7.596], [6.778, 5.261, 6.797], [8.152, 7.862, 14.562], [9.443, 6.507, 6.951], [10.197, 1.012, 10.28], [6.438, 1.536, 12.422], [1.699, 2.822, 7.787], [9.465, 6.393, 8.583], [7.808, 2.2, 5.545], [2.831, 6.648, 13.603], [5.806, 6.875, 11.114], [3.26, 8.761, 6.113], [10.262, 5.216, 11.031], [5.09, 1.649, 5.28], [9.194, 1.832, 6.322], [2.855, 1.647, 9.907], [2.7, 8.8, 11.244], [9.324, 9.931, 8.475], [8.335, 7.141, 10.726], [3.969, 6.852, 8.979], [2.619, 8.9, 7.591], [6.53, 4.688, 8.297], [7.812, 9.289, 15.247], [7.189, 2.029, 11.12], [3.077, 2.262, 8.423], [6.088, 8.315, 7.242], [6.265, 6.781, 6.752], [9.462, 6.172, 10.156], [1.091, 2.23, 11.91], [3.602, 1.123, 5.765], [3.421, 2.007, 12.59], [8.343, 5.433, 6.452], [1.749, 6.509, 7.953], [9.766, 7.45, 14.566], [4.108, 2.954, 18.557], [5.746, 3.326, 8.674], [9.03, 0.856, 9.166], [5.033, 7.683, 9.967], [5.972, 8.356, 8.875], [3.092, 10.142, 5.263], [4.138, 3.494, 8.523], [6.676, 4.477, 17.014], [0.228, 7.938, 20.714], [0.277, 9.69, 22.669], [1.396, 6.274, 19.083], [1.643, 9.688, 21.194], [6.674, 6.148, 19.077], [4.265, 5.236, 16.701], [6.892, 2.681, 21.212], [10.426, 8.025, 18.662], [5.48, 0.936, 20.724], [7.724, 9.584, 17.332], [6.488, 1.099, 16.94], [9.484, 4.432, 22.304], [4.367, 6.565, 14.096], [8.336, 9.686, 22.734], [0.11, 4.39, 18.521], [6.035, 3.839, 14.38], [8.003, 4.431, 20.926], [3.271, 2.714, 15.277], [6.892, 6.182, 21.212], [3.078, 9.686, 22.728], [8.338, 6.185, 22.734], [1.643, 2.687, 21.191], [6.233, 9.729, 18.909], [5.179, 7.826, 18.63], [1.198, 9.678, 19.031], [8.704, 2.64, 11.685], [6.895, 9.683, 21.208], [8.957, 7.95, 17.187], [0.364, 2.84, 14.436], [5.522, 2.681, 22.684], [5.476, 4.431, 20.726], [1.642, 6.188, 21.194], [2.758, 7.938, 20.91], [9.387, 2.662, 18.686], [8.006, 7.933, 20.92], [9.482, 7.934, 22.304], [5.291, 4.536, 18.583], [9.194, 4.474, 16.888], [5.478, 7.927, 20.725], [8.336, 2.681, 22.737], [9.484, 0.935, 22.303], [5.522, 6.18, 22.685], [2.659, 6.36, 17.491], [0.226, 4.437, 20.712], [5.246, 1.139, 18.547], [6.473, 7.767, 17.147], [9.127, 9.701, 18.896], [0.279, 2.687, 22.67], [2.169, 3.215, 13.733], [6.65, 2.74, 18.996], [4.225, 4.435, 22.306], [5.521, 9.684, 22.675], [2.577, 2.454, 17.227], [4.065, 6.092, 19.035], [2.76, 0.936, 20.908], [0.908, 1.397, 16.762], [4.225, 7.934, 22.306], [3.697, 0.77, 17.449], [3.637, 8.09, 17.499], [0.008, 0.834, 18.577], [2.756, 4.44, 20.91], [0.278, 6.185, 22.67], [7.995, 6.172, 17.457], [0.231, 0.941, 20.712], [4.226, 0.934, 22.304], [7.564, 6.408, 15.234], [1.394, 2.569, 19.046], [8.009, 0.934, 20.917], [7.975, 2.699, 17.254], [3.079, 2.687, 22.721], [3.079, 6.188, 22.725], [5.633, 1.682, 14.473], [9.427, 6.108, 18.864], [0.905, 7.536, 16.895], [8.26, 2.325, 15.164], [10.058, 0.999, 15.13], [9.024, 0.736, 16.979], [1.664, 4.44, 17.196], [2.326, 5.126, 13.34], [1.918, 7.308, 14.761], [5.602, 5.503, 15.238], [8.754, 4.231, 13.944]]}, "structure_after_r2SCAN": {"cell_angstrom": [10.5, 10.5, 28.0], "elements": "O Si Si O O Si Si O O Si O O O O O O Si Si O O O O O Si O O O O O Si O O Si Si Si O O O O O Si O Si O O Si O Si O O O O O O Si Si Si O Si O Si O O O O O Si Si Si O O O O O O O Hf O O Hf Hf O Hf O Hf O O Hf O O O Hf O O Hf O Hf O O Hf O O O O Hf O O O Hf Hf O O O Hf O Hf O Hf O O O Hf O Hf O Hf O O O Hf O O Hf O O Hf O Hf O O O Hf O O La O O O Zr O O O O Zr La", "tags": "01110110100100100000110011110000010110001101001101000110001101001101100012212112121121211212222111121122221221122221211121122112121112212211212211111111111", "positions_angstrom": [[3.617, 1.126, 7.396], [9.917, 1.701, 11.722], [0.114, 8.275, 15.29], [7.617, 0.88, 9.985], [2.63, 7.328, 5.57], [7.24, 6.786, 11.847], [2.405, 1.444, 11.432], [6.095, 4.151, 5.807], [7.549, 5.413, 12.572], [1.507, 3.139, 6.192], [9.418, 0.23, 6.023], [1.824, 8.315, 9.922], [2.141, 4.634, 5.953], [0.182, 6.115, 6.015], [6.195, 3.007, 10.188], [10.441, 2.784, 5.86], [6.279, 2.517, 5.997], [1.749, 6.162, 6.346], [7.219, 9.412, 6.875], [8.988, 1.961, 7.946], [2.262, 10.351, 11.673], [-0.03, 9.852, 15.169], [2.459, 2.173, 5.296], [8.832, 9.543, 6.976], [7.194, 8.018, 12.911], [4.198, 8.73, 10.846], [9.609, 0.812, 13.005], [2.164, 7.807, 12.36], [9.32, 8.074, 6.58], [2.61, 7.685, 8.665], [4.846, 8.746, 6.336], [6.202, 2.205, 7.596], [6.778, 5.261, 6.797], [7.695, 8.058, 14.458], [9.443, 6.507, 6.951], [10.17, 1.02, 10.265], [6.407, 1.508, 12.349], [1.699, 2.822, 7.787], [9.465, 6.393, 8.583], [7.808, 2.2, 5.545], [2.416, 6.851, 13.623], [5.861, 6.717, 10.977], [3.26, 8.761, 6.113], [10.471, 5.331, 10.991], [5.09, 1.649, 5.28], [9.194, 1.832, 6.322], [2.829, 1.682, 9.907], [2.619, 8.836, 11.237], [9.324, 9.931, 8.475], [8.418, 7.154, 10.761], [3.969, 6.852, 8.979], [2.619, 8.9, 7.591], [6.53, 4.688, 8.297], [7.319, 9.498, 15.086], [7.168, 2.036, 11.065], [3.077, 2.262, 8.423], [6.088, 8.315, 7.242], [6.265, 6.781, 6.752], [9.562, 6.222, 10.159], [1.002, 2.276, 11.876], [3.602, 1.123, 5.765], [3.305, 2.146, 12.582], [8.343, 5.433, 6.452], [1.749, 6.509, 7.953], [9.31, 7.594, 14.517], [3.511, 3.21, 18.424], [5.746, 3.326, 8.674], [9.005, 0.852, 9.157], [5.04, 7.639, 9.965], [5.972, 8.356, 8.875], [3.092, 10.142, 5.263], [4.138, 3.494, 8.523], [6.121, 4.718, 16.866], [-0.443, 8.2, 20.581], [-0.394, 9.951, 22.536], [0.767, 6.494, 18.95], [0.972, 9.949, 21.061], [6.031, 6.408, 18.938], [3.698, 5.479, 16.573], [6.22, 2.942, 21.08], [9.804, 8.28, 18.545], [4.809, 1.197, 20.591], [7.126, 9.835, 17.178], [5.891, 1.367, 16.762], [8.812, 4.693, 22.172], [3.954, 6.945, 14.064], [7.664, 9.947, 22.601], [-0.472, 4.666, 18.4], [5.193, 4.096, 14.157], [7.332, 4.692, 20.793], [2.795, 2.801, 15.258], [6.22, 6.443, 21.079], [2.407, 9.947, 22.596], [7.666, 6.446, 22.601], [0.971, 2.948, 21.058], [5.621, 9.989, 18.761], [4.558, 8.088, 18.482], [0.551, 9.938, 18.904], [8.64, 2.726, 11.51], [6.224, 9.944, 21.075], [8.367, 8.203, 17.061], [0.072, 3.008, 14.292], [4.85, 2.942, 22.552], [4.805, 4.692, 20.593], [0.97, 6.449, 21.061], [2.086, 8.199, 20.777], [8.766, 2.931, 18.516], [7.335, 8.194, 20.788], [8.81, 8.195, 22.171], [4.68, 4.792, 18.434], [8.655, 4.793, 16.744], [4.806, 8.188, 20.593], [7.665, 2.942, 22.605], [8.812, 1.196, 22.17], [4.851, 6.441, 22.552], [2.077, 6.586, 17.361], [-0.445, 4.698, 20.58], [4.655, 1.39, 18.422], [5.879, 8.029, 17.011], [8.479, 9.963, 18.76], [-0.392, 2.948, 22.537], [1.915, 3.354, 13.637], [6.039, 3.005, 18.854], [3.554, 4.696, 22.174], [4.85, 9.945, 22.542], [1.998, 2.659, 17.144], [3.439, 6.342, 18.9], [2.089, 1.197, 20.775], [0.325, 1.614, 16.663], [3.554, 8.195, 22.174], [3.036, 0.957, 17.495], [3.028, 8.332, 17.349], [-0.636, 1.082, 18.454], [2.085, 4.701, 20.777], [-0.394, 6.446, 22.538], [7.389, 6.451, 17.365], [-0.44, 1.202, 20.579], [3.555, 1.195, 22.172], [7.057, 6.655, 15.142], [0.752, 2.84, 18.919], [7.337, 1.195, 20.785], [7.382, 2.95, 17.098], [2.408, 2.948, 22.588], [2.408, 6.45, 22.593], [5.323, 1.892, 14.226], [8.791, 6.369, 18.77], [0.32, 7.762, 16.83], [7.867, 2.699, 15.041], [9.598, 1.214, 15.022], [8.429, 0.968, 16.811], [1.057, 4.678, 17.046], [1.984, 5.297, 13.423], [1.44, 7.451, 14.776], [5.094, 5.711, 15.124], [8.849, 4.698, 14.228]]}, "run_times": ["melt and quench of 2 cells with the learned potential PET-MAD, 64 runs (155 atoms): 3,767 to 5,596 s each on 4 vCPUs (AMD EPYC, Intel Xeon).", "r²SCAN relaxation, 128 runs (155 atoms): 109 to 782 s each on 16 vCPUs (AMD EPYC, Intel Xeon).", "HSE06 single point, 3 runs (155 atoms): 532 to 714 s each on 16 vCPUs (AMD EPYC, Intel Xeon)."]}